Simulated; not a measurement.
{"formula": "La8Bi5As", "space_group": "I-4", "property": "magnetic ordering temperature, exchange couplings and magnons", "method": {"name": "r²SCAN linear response, with a classical Monte Carlo", "program": "The DFT code and UppASD 6.0.2"}, "notes": ["The spins are turned slightly, with all the electrons free to relax, and the energy is mapped on E = −Σ J e·e over pairs of unit vectors, so a positive J favours parallel spins.", "The model leaves out anisotropy, which can hold a collinear order against a small gain.", "The Curie–Weiss temperature is much rougher than an ordering temperature, and can have the wrong sign where couplings compete.", "A coupling's neighbours are the number of such pairs that an atom of its first site has, on average.", "An element's sites are numbered as they come in the structure.", "The values leave out spin–orbit coupling."], "caution": "Some of these results are doubtful; see the notes after them.", "structure": {"cell": {"a": 9.713, "c": 9.812}, "sites": [["La", "8g", 0.0694, 0.3226, 0.949], ["La", "8g", 0.0717, 0.1976, 0.2988], ["Bi", "2a", 0, 0, 0], ["Bi", "8g", 0.1186, 0.2456, 0.6261], ["As", "2c", 0, 0.5, 0.25]], "relaxed_in": "r²SCAN+rVV10", "starting_structure": "a calculated one from the Alexandria database"}, "values": {"curie_temperature_K": null, "mean_field_temperature_K": null, "curie_weiss_temperature_K": 216, "model_keeps_the_order": false, "magnon_bandwidth_meV": null, "mean_spins_with_what_they_induce_μB": {"La1": 0.55, "La2": 0.42}, "chief_couplings": [{"pair": "La1–La2", "distance_Å": 3.64, "neighbours": 1, "J_meV": 14.1}, {"pair": "La1–La2", "distance_Å": 3.79, "neighbours": 1, "J_meV": 16.0}, {"pair": "La1–La2", "distance_Å": 4.14, "neighbours": 1, "J_meV": 3.5}, {"pair": "La1–La2", "distance_Å": 4.5, "neighbours": 1, "J_meV": 6.6}, {"pair": "La1–La1", "distance_Å": 3.7, "neighbours": 1, "J_meV": 14.5}, {"pair": "La1–La1", "distance_Å": 4.64, "neighbours": 2, "J_meV": 6.0}, {"pair": "La1–La1", "distance_Å": 4.7, "neighbours": 2, "J_meV": 5.6}, {"pair": "La2–La2", "distance_Å": 4.08, "neighbours": 1, "J_meV": 4.4}, {"pair": "La2–La2", "distance_Å": 4.38, "neighbours": 2, "J_meV": 5.3}]}, "ground_state": {"method": "r²SCAN+rVV10", "program": "dft", "energy_above_hull_meV_per_atom": 35, "magnetic_order": "ferromagnetic"}, "notes_on_the_results": {"notes": ["No d or f shell in it has a moment of over 0.25 μB, so the model takes the atoms with the largest moments for its spins. Such moments needn't act as rigid spins, so its temperatures may be far off.", "In this calculation it is a metal.", "All of one atom's couplings add up to: La1 +61.2, La2 +50.0 meV. The model fades them out between 12 and 24 Å, and each sum is of the faded ones, though the chief couplings are given whole.", "Cooled in UppASD, the model ends in a spiral with a period of about 26 Å, 0.81 meV per spin below this order. That gain is 2.8% of the cooled state's energy. In that state the La1–La2 pairs at 3.79 Å that are parallel in this order have a mean cosine of +0.87, and the La1–La1 pairs at 4.64 Å that are parallel in this order have a mean cosine of +0.73.", "In a classical Monte Carlo (UppASD) the cooled state orders at 96 K, against 224 K in mean field. Since that state isn't the collinear order that was calculated, neither of its temperatures is given as a value. Couplings from small turns may not hold so far from the calculated order, so they suggest only that turning some spins would lower it. Moments this small change their size as they turn, which the model leaves out, so the temperatures may be wrong by a factor of two or more.", "The response is on a k-mesh of 216 points, with a smearing of 0.1 eV.", "A metal's distant couplings converge slowly. In our test on 142 metals of up to 16 atoms, by the force theorem, a k-mesh 1.5 times as fine, with the couplings faded out by 36 Å, changed the mean-field temperature by a median 1%. It changed those stiffnesses and magnon speeds that we would give as values by a median 3%, and one in ten by over 14%, and it reversed the order's stability against small turns in 9 of the metals.", "The remaining notes are on the crystal's structure and ground state.", "DFT often gives a metal weak moments that the real one lacks, so this one's may not be real."]}, "run_times": {"this_property": ["r²SCAN single point (14 atoms, 32 k-points, spin-polarised, light settings): 52 s on 4 vCPUs (Intel Xeon).", "r²SCAN single point with exchange couplings (14 atoms, 6×6×6 k-mesh, spin-polarised): 25 min on 60 vCPUs (Intel Xeon).", "UppASD, classical Heisenberg Monte Carlo temperature scan with the model's ground state (8 spins and 3,962 couplings per cell, supercells of some thousands of spins): 27 min on 2 vCPUs (AMD EPYC).", "Together these used 26 vCPU-hours."]}}